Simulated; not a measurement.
{"formula": "CuMg2GaSe4", "space_group": "I-42m", "property": "point defect", "of": {"defect": "Li on Mg's site"}, "method": {"name": "r²SCAN supercell at one k-point, searched from several starting structures in PBEsol, corrected for its size, and set against HSE06's band edges", "program": "VASP 6.6.1, with our DFT code for the band edges and the permittivity, and pydefect 0.10.1 for the correction", "known_error": "Twenty-four acceptors' levels were 0.26 eV from measured ones on average, and mostly too deep, and localised holes were up to 0.8 eV too deep; formation energies were 0.5 eV off for Schottky and Frenkel pairs, nearly all in halides, and a like calculation of neutral oxygen vacancies was 0.8 eV off."}, "notes": ["Charges from +1 to −1 were calculated, in a supercell of 48 atoms whose images lie 10.8 Å apart. There, at one mean-value k-point, away from Γ, VASP relaxed eight defect structures with PBEsol, and then, with r²SCAN, the best at each charge that the defect held. A relaxation stops, often at its first step in the second functional, once it is predicted to gain under 4 meV more in the first or 8 meV in the second, and that gain is counted. One that runs out of steps may have up to 50 meV left. The size correction (after Kumagai and Oba) uses a static permittivity of 8.4 to 8.6 by axis.", "Only the nearest neighbours are listed, so longer bonds may be left out.", "The remaining notes are on the crystal's structure and ground state.", "r²SCAN puts Cu's and Ag's filled d levels too high, so such a compound's gap is typically 0.6 to 1.1 eV too narrow, and can close."], "caution": "Some of these results are doubtful; see the notes after them.", "values": {"host_band_gap_eV": 2.21, "stable_charges": [0, -1], "further_charges_may_be_stable": true, "transition_levels": [{"charges": "0/-1", "above_valence_band_eV": 0.49, "below_conduction_band_eV": 1.72}], "formation_energy_with_fermi_level_at_valence_band_top_eV": {"0": 0.77, "-1": 1.26}, "formation_energy_with_fermi_level_in_mid_gap_eV": 0.16, "growth_for_these_energies": {"favours_the_defect": "most", "chemical_potentials_from_elements_at_0_K_eV": {"Li": -2.37, "Mg": -2.91}, "in_equilibrium_with": ["the phases into which the crystal would decompose, in its place", "solid MgSe from the Materials Project", "solid CuGaSe₂ from the Materials Project", "solid Cu₂GaSe₃ from OQMD", "solid LiGaSe₂ from the Materials Project"]}, "unpaired_electrons": {"0": 1, "-1": 0}, "capture_of_a_carrier": {"charge_before": 0, "captures": "electron", "zero_phonon_line_eV": 1.72, "relaxation_energy_eV": 0.15, "mean_phonon_energy_meV": null, "huang_rhys_factor": null, "classical_barrier_to_nonradiative_capture_eV": null, "emission_peak_if_radiative_eV": 1.57, "emission_width_at_300_K_eV": 0.2}}, "structure": {"cell": {"a": 5.779, "c": 11.509}, "sites": [["Cu", "2a", 0, 0, 0], ["Mg", "4d", 0, 0.5, 0.25], ["Ga", "2b", 0, 0, 0.5], ["Se", "8i", 0.2481, 0.2481, 0.3837]], "relaxed_in": "r²SCAN", "starting_structure": "a calculated one, made by putting other elements into a structure from the Materials Project or the Crystallography Open Database and relaxing it with the learned potential PET-OMat"}, "ground_state": {"method": "r²SCAN", "program": "our DFT code", "energy_above_hull_meV_per_atom": 30, "magnetic_order": "none"}, "notes_on_the_results": {"notes": ["Aligned by the mean electrostatic potential, HSE06's valence-band top lies 0.66 eV below r²SCAN's, and its conduction-band bottom 0.13 eV above r²SCAN's, whose gap is 1.43 eV with the supercell's settings. Unless it is said below, a deep level stays put while those edges move, so its depth changes by that edge's shift.", "At the level (0/−1) the hole is localised on a single Cu (one with 4 Se neighbours), though it is at the point of spreading. Its energy is taken from the orbital that it empties, in the distorted cell with that orbital filled, since r²SCAN would spread it out, and moves with the valence-band top from r²SCAN to HSE06. It isn't known whether the defect can turn positive, since no starting structure put a second hole into the first one's distortion.", "At a charge of −1, it has 4 Se at 2.49 Å, where Mg had 4 Se at 2.56 Å. At a charge of 0 the defect has the localised hole. 60% of its orbital is on one Cu, with 18% in all on two Se nearby. The Cu's 4 bonds to Se, of 2.44 to 2.48 Å, change by between −0.03 and +0.05 Å.", "These energies put the crystal 30 meV per atom above its competing phases of other formulas, so it is taken as level with them, which narrows the chemical potentials' range or fixes them.", "At a charge of 0 the defect can capture an electron from the conduction-band bottom, which frees 1.72 eV. The atoms then move, and give 0.15 eV to phonons, so the emission peaks at 1.57 eV. Of that relaxation, 0.08 eV is the correction for the cell's size, mostly for the ions' polarisation beyond it. The motion and its forces are only those within the cell. They relax too little within the cell for the phonons' energy to be told from noise, but by a classical estimate the band is 0.20 eV wide at half its height at 300 K. As it came, that energy is 29 meV, for a Huang–Rhys factor of 5.1, which is only for information. The two states' parabolas cross 4.2 eV up, which is the classical barrier to capture without light. Any error in HSE06's gap passes into these energies. For the capture's relaxation, the trapped hole's structure was relaxed again, with a looser limit on the hole's spread, until its atoms came to rest. It then has 64% of its orbital on its two leading atoms, and is bound 0.02 eV more deeply. Its level and structure as given here, and the energy that is freed, are from before that last step. With so little relaxation the barrier can't be told from noise either. In our tests in GaN, this method's emission peaks were 0.15 to 0.9 eV too low.", "With the Fermi level less than 0.95 eV below the conduction-band bottom its energy is below zero, so it would form until it had pushed the Fermi level back."]}, "run_times": {"this_property": ["Our DFT code, r²SCAN single point (8 atoms, 75 k-points): 12 s on 4 vCPUs (Intel Xeon Platinum 8488C).", "Our DFT code, HSE06 single point with band energies (8 atoms, 75 k-points, bands at 2 k-points): 62 s on 16 vCPUs (AMD EPYC).", "Our DFT code, r²SCAN single point with band energies (8 atoms, 5×5×5 k-mesh, bands at 4 k-points): 7 s on 4 vCPUs (Intel Xeon 6975P-C).", "Our DFT code, r²SCAN DFPT Γ-point phonons, permittivity and Born charges with their ground state (8 atoms, 147 k-points, further k-points of its own for the field's response): 2.2 min on 4 vCPUs (Intel Xeon 6975P-C).", "pydefect, finite-size charge corrections, 11 runs: 1 to 4 s each on 4 vCPUs, summing to 24 s.", "Its runs, timed or not, include those on the perfect crystal, and any on an element, but not those behind its hull of competing phases."]}}